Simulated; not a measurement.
{"formula": "Ba2Au4BiSb3", "space_group": "P-4m2", "property": "electric field gradients and quadrupole couplings", "method": {"name": "r²SCAN+rVV10", "program": "dft", "known_error": "These runs use's own PAW data, which differ from the ground state's."}, "notes": ["Spin–orbit coupling is left out, which can move the gradients at and beside Au, Bi and Sb. In our tests it moved some heavy elements' by next to nothing, and Bi's in Bi₂Se₃ by over half."], "structure": {"cell": {"a": 4.904, "c": 11.173}, "sites": [["Ba", "2g", 0, 0.5, 0.2351], ["Au", "1a", 0, 0, 0], ["Au", "1b", 0.5, 0.5, 0], ["Au", "2g", 0, 0.5, 0.6369], ["Bi", "1c", 0.5, 0.5, 0.5], ["Sb", "1d", 0, 0, 0.5], ["Sb", "2g", 0, 0.5, 0.8763]], "relaxed_in": "r²SCAN+rVV10", "starting_structure": "a calculated one from the Alexandria database"}, "values": {"sites": {"Ba": {"Vzz_1e21_V_per_m2": 1.43, "asymmetry": 0.32, "isotope": "137Ba", "quadrupole_coupling_size_MHz": 8.16, "highest_NQR_line_MHz": 4.15}, "Au1": {"Vzz_1e21_V_per_m2": -6.49, "asymmetry": 0.0, "isotope": "197Au", "quadrupole_coupling_size_MHz": 85.8, "highest_NQR_line_MHz": 42.9}, "Au2": {"Vzz_1e21_V_per_m2": -6.15, "asymmetry": 0.0, "isotope": "197Au", "quadrupole_coupling_size_MHz": 81.4, "highest_NQR_line_MHz": 40.7}, "Au3": {"Vzz_1e21_V_per_m2": -11.0, "asymmetry": 0.1, "isotope": "197Au", "quadrupole_coupling_size_MHz": 145, "highest_NQR_line_MHz": 72.6}, "Bi": {"Vzz_1e21_V_per_m2": -55.6, "asymmetry": 0.0, "Vzz_axis": "along c", "isotope": "209Bi", "quadrupole_coupling_size_MHz": 568, "highest_NQR_line_MHz": 94.6}, "Sb1": {"Vzz_1e21_V_per_m2": -22.1, "asymmetry": 0.0, "isotope": "121Sb", "quadrupole_coupling_size_MHz": 291, "highest_NQR_line_MHz": 87.2}, "Sb2": {"Vzz_1e21_V_per_m2": 1.94, "asymmetry": 0.42, "isotope": "121Sb", "quadrupole_coupling_size_MHz": 25.4, "highest_NQR_line_MHz": 7.38}}}, "ground_state": {"method": "r²SCAN+rVV10", "program": "dft", "energy_above_hull_meV_per_atom": 9, "magnetic_order": "none"}, "notes_on_the_results": {"notes": ["The gradients are for atoms at rest. Vzz is the tensor's principal value of largest size. A coupling is the size of eQVzz/h, for the isotope's tabulated quadrupole moment Q (Stone, IAEA, INDC(NDS)-0833, 2021, and for Bi arXiv:2503.19488). A site's number counts its element's sites in the structure's order.", "By Löwdin's projections in the DFT code, Bi's p orbital along the axis of Vzz holds 1.31 electrons, and the two across it 1.04 each on average. These counts move charge from anions to cations, so they compare only between sites with like neighbours, and to about 0.03 electron. In our tests such counts followed large changes of a gradient, but not always those of about 10%.", "The gradient at Au1, Au2 and Au3 is less sure than the known error says. Those of linear gold(I) were 11 to 38% too small, and those of square-planar gold(III) up to 1.9 mm/s off, most of all where the measured one is near zero.", "At Ba, Au1, Au2, Au3, Sb1 and Sb2, a coarser mesh of k-points may change the gradient by up to a quarter, or by 0.04 × 10²¹ V/m² where it is small."]}, "run_times": {"this_property": ["r²SCAN+rVV10 single point with electric field gradients (10 atoms, 1,440 k-points): 3.2 min on 4 vCPUs (Intel Xeon).", "r²SCAN+rVV10 single point with electric field gradients on a coarser k-mesh as a check (10 atoms, 648 k-points): 40 s on 4 vCPUs (Intel Xeon).", "r²SCAN+rVV10 single point (10 atoms, 300 k-points): 55 s on 4 vCPUs (AMD EPYC).", "Together these used 19 vCPU-minutes."]}}